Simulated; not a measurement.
{"formula": "CaLaMnCrO6", "space_group": "Pc", "property": "piezoelectric response", "method": {"name": "r²SCAN+U (U = 1.7 eV on Mn and 1 eV on Cr), from the Berry phases and stresses of strained cells, the Born charges and the vibrations at Γ, at 0 K, with those charges from Berry phases, and with the electronic permittivity in HSE06, in its magnetic order", "program": "dft", "known_error": "In our tests of r²SCAN on three crystals like wurtzite, d₃₃ was 2 to 20% from the measured one, and a soft crystal's coefficients, or those whose electrons' and atoms' parts largely cancel, can be much further off; none of those tests was on a magnet."}, "notes": ["Perturbation theory here doesn't take r²SCAN with spin, so the electronic permittivity, on which k² and g rest in part, is HSE06's. In our tests HSE06's electronic permittivity was 5% below the measured one in MnO, and 7 to 25% below PBEsol+U's in four oxides.", "The coefficients are the independent ones of one domain, in Voigt's notation, with x along a and y in the plane of a and b. e is for a held strain, and d for a free crystal. Both change sign in the inverted crystal.", "The remaining notes are on the crystal's structure and ground state.", "In our tests on oxides, the gap in r²SCAN with a U missed measured ones by 0.5 eV on average, and was about as often too wide as too narrow.", "r²SCAN+U can choose the wrong magnetic order, or give one to a crystal that really has none."], "structure": {"cell": {"a": 5.394, "b": 5.393, "c": 9.325, "beta": 125.25}, "sites": [["Ca", "2a", 0, 0.2159, 0], ["La", "2a", 0.4893, 0.2708, 0.4999], ["Mn", "2a", 0.2432, 0.2505, 0.7503], ["Cr", "2a", 0.7423, 0.2512, 0.2494], ["O", "2a", 0.0563, 0.0229, 0.281], ["O", "2a", 0.4163, 0.4718, 0.2129], ["O", "2a", 0.4834, 0.0313, 0.7189], ["O", "2a", 0.5579, 0.2579, 0.9945], ["O", "2a", 0.9393, 0.2373, 0.505], ["O", "2a", 1.0018, 0.4616, 0.7867]], "relaxed_in": "r²SCAN+U (U = 1.7 eV on Mn and 1 eV on Cr)", "starting_structure": "a calculated one from the Alexandria database"}, "values": {"largest_longitudinal_e_C_per_m2": 0.28, "largest_longitudinal_d_pC_per_N": 1.6, "largest_shear_d_pC_per_N": 2.2, "size_of_hydrostatic_d_pC_per_N": 0.3, "largest_longitudinal_g_mV_m_per_N": 8.2, "largest_thickness_coupling_k2_percent": 0.1, "largest_shear_thickness_coupling_k2_percent": 0.3, "largest_clamped_film_e31f_C_per_m2": 0.37, "largest_harvesting_figure_GPa": 0.72, "e_C_per_m2": {"e11": 0.28, "e12": -0.12, "e13": -0.25, "e15": -0.05, "e24": 0.04, "e26": 0.0, "e31": -0.02, "e32": 0.04, "e33": 0.04, "e35": -0.06}, "d_pC_per_N": {"d11": 1.6, "d12": -0.7, "d13": -1.1, "d15": -0.5, "d24": 0.4, "d26": 0.0, "d31": -0.2, "d32": 0.2, "d33": 0.1, "d35": -0.5}, "elastic_constants_GPa": {"C11": 332, "C12": 134, "C13": 132, "C22": 312, "C23": 107, "C33": 340, "C44": 108, "C55": 106, "C66": 108, "C15": -0.9, "C25": 1.6, "C35": -2.5, "C46": 1.4}}, "ground_state": {"method": "r²SCAN+U", "program": "dft", "energy_above_hull_meV_per_atom": 0, "magnetic_order": "ferrimagnetic"}, "notes_on_the_results": {"notes": ["The longitudinal e is largest in size along (x, y, z) = (−1.00, 0.00, 0.07), at −0.28 C/m². Of that, +0.05 comes from the electrons with the atoms held, and −0.33 from the atoms' shifts, to which the vibration at 180 cm⁻¹ (50% La, 27% O and 11% Mn, by kinetic energy) gives −0.38.", "A plate's most nearly longitudinal thickness vibration has a coupling k² of up to 0.1%, with the plate's normal along (x, y, z) = (−1.00, 0.00, 0.07). Along it, the static permittivity with the cell held is 21.7, and the stiffness against stretching is 332 GPa. A shear thickness vibration's k² is up to 0.3%, with the normal along (x, y, z) = (0.88, 0.00, 0.48). Its motion is along (x, y, z) = (−0.49, 0.00, 0.87), with an e of 0.22 C/m² in size and a stiffness at zero field of 103 GPa. The static permittivity along that normal is 21.7.", "In a film that its substrate holds in the plane, the transverse coefficient e₃₁,f, which is the charge on its faces for a stretch in the plane, is up to 0.37 C/m² in size, with the film's normal along (x, y, z) = (−1.00, 0.00, 0.08). With that normal, e₃₁,f is +0.37 C/m² for a stretch along (x, y, z) = (0.08, 0.00, 1.00), against +0.24 for one across that. Of the +0.37, −0.08 comes from the electrons with the atoms held, and +0.45 from the atoms' shifts, to which the vibration at 180 cm⁻¹ (50% La, 27% O and 11% Mn, by kinetic energy) gives +0.50. The harvesting figure e₃₁,f²/ε is up to 0.72 GPa, with the normal along (x, y, z) = (−1.00, 0.00, 0.08), where the film's relative permittivity is 21.8.", "In size, the largest longitudinal d is 1.6 pC/N, along (x, y, z) = (−1.00, 0.00, 0.08). The largest voltage coefficient g of a plate with electrodes on its faces, which is d over the free crystal's permittivity, both along its normal, is 8.2 mV m/N, along (x, y, z) = (−1.00, 0.00, 0.08). The largest shear coefficient of any cut is 2.2 pC/N in size, with the field along (x, y, z) = (0.87, 0.00, 0.48), and the shear in a plane that contains the field. The hydrostatic coefficient, which is the polarisation that an equal pressure on all sides gives, is 0.3 pC/N in size.", "For comparison, the crystal was relaxed again and calculated wholly in PBEsol, with a U of 2.8 eV on Cr and 3.9 eV on Mn. Its volume there is 1.2% smaller. Its gap on the k-mesh is then 0.97 eV. That gives a largest longitudinal e of 0.31 C/m² and d of 1.9 pC/N. That relaxation, and any run in PBEsol with phonons or Berry phases, count in this record's times, but not in its values."]}, "run_times": {"this_property": ["r²SCAN+U finite-difference Γ-point phonons with their ground state (20 atoms, 72 k-points, spin-polarised): 22 min on 16 vCPUs (Intel Xeon).", "r²SCAN+U single point with Berry-phase polarisation, 70 runs (20 atoms, spin-polarised): from 22 s (180 k-points) to 1.8 min (144 k-points) on 16 vCPUs, summing to 68 min.", "HSE06 single point (20 atoms, 24 k-points, spin-polarised): 69 s on 16 vCPUs (Intel Xeon).", "HSE06 DFPT permittivity and Born charges with their ground state (20 atoms, 24 k-points, further k-points of its own for the field's response, spin-polarised): 17 min on 32 vCPUs (Intel Xeon).", "PBEsol+U single point (20 atoms, 36 k-points, spin-polarised): 39 s on 4 vCPUs (Intel Xeon).", "PBEsol+U single point, 2 runs (20 atoms, spin-polarised): 52 s (192 k-points) and 78 s (200 k-points) on 16 vCPUs (Intel Xeon).", "PBEsol+U relaxation, 2 runs (20 atoms, spin-polarised): 16 s (36 k-points, 5 steps) and 23 s (96 k-points, 2 steps) on 16 vCPUs (Intel Xeon).", "PBEsol+U single point with band energies, 3 runs (20 atoms, 200 k-points, spin-polarised): from 46 s (bands at 15 k-points) to 1.8 min (bands at 181 k-points) on 16 vCPUs (Intel Xeon), summing to 3.9 min.", "PBEsol+U DFPT Γ-point phonons, permittivity and Born charges with their ground state (20 atoms, 72 k-points, further k-points of its own for the field's response, spin-polarised): 3.2 min on 16 vCPUs (Intel Xeon).", "PBEsol+U single point with Berry-phase polarisation, 9 runs (20 atoms, 180 k-points, spin-polarised): 16 to 80 s each on 16 vCPUs, summing to 7.1 min.", "Together these used 38 vCPU-hours."]}}